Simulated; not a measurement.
{"formula": "NbMo2O6", "space_group": "P4_2nm", "property": "band gap and magnetic moments under pressure", "method": {"name": "r²SCAN+U (U = 2.7 eV on Mo), from cells of slightly less and more volume with the shape and atoms relaxed, at 0 K", "program": "dft", "known_error": "In our tests of r²SCAN on nine mostly stiff crystals without moments, the gap's dE/d ln V was on average 1.0 eV from the measured one and its dE/dP 7 meV per GPa, though a soft crystal's error per GPa can be many times that, and those tests say nothing of a magnet's slopes."}, "notes": ["The remaining notes are on the crystal's structure and ground state.", "The gap in r²SCAN+U may be too narrow, but a U on Mo or W can also open a gap in a crystal that is really a metal.", "r²SCAN+U can choose the wrong magnetic order, or give one to a crystal that really has none.", "With a U, an order of the d orbitals can distort a crystal far more than it really does."], "caution": "Some of these results are doubtful; see the notes after them.", "values": {"gap_slope_with_pressure_meV_per_GPa": -6.4, "gap_slope_with_log_volume_eV": 1.48, "least_direct_gap_slope_with_log_volume_eV": 1.62, "log_moment_slope_with_log_volume": 0.3, "hydrostatic_bulk_modulus_GPa": 232}, "structure": {"cell": {"a": 4.763, "c": 9.39}, "sites": [["Nb", "2a", 0, 0, 0], ["Mo", "2a", 0, 0, 0.3327], ["Mo", "2a", 0, 0, 0.6638], ["O", "4c", 0.1903, 0.1903, 0.1585], ["O", "4c", 0.2019, 0.2019, 0.8383], ["O", "4c", 0.2058, 0.2058, 0.4926]], "relaxed_in": "r²SCAN+U (U = 2.7 eV on Mo)", "starting_structure": "a calculated one from the Alexandria database"}, "ground_state": {"method": "r²SCAN+U", "program": "dft", "energy_above_hull_meV_per_atom": 10, "band_gap_eV": 0.83, "magnetic_order": "antiferromagnetic"}, "notes_on_the_results": {"notes": ["With 2% less and more volume (steps of 0.02 in ln V), and the shape and atoms relaxed, in the same magnetic order, the pressure changes by +4.85 and −4.43 GPa, which is a bulk modulus of 232 GPa. Each 1% of volume changes a by 0.37% and c by 0.26%.", "The r²SCAN+U gap changes by −30 meV when squeezed and by +29 meV when stretched, so dE/d ln V is 1.48 eV and dE/dP is −6.4 meV per GPa.", "The least direct gap changes by −33 meV when squeezed and by +31 meV when stretched, so its dE/d ln V is 1.62 eV and its dE/dP is −7.0 meV per GPa.", "The integral of the spin density's size, which is 0.56 μB per atom, changes by −0.58% when squeezed and by +0.60% when stretched, so d ln m/d ln V is 0.30.", "Its elastic constants didn't settle whether the structure is mechanically stable, and these results are for it with its symmetry kept.", "The remaining notes are on the crystal's structure and ground state.", "The crystal's relaxation began in space group P4_2/mnm with 18 atoms in the primitive cell, and didn't keep that symmetry.", "A U works against bonds between atoms of Mo or W, and favours moments in their place: in our tests with r²SCAN, it removed the pairs of MoO₂'s measured structure, and took the real La₂Mo₂O₇ from 9 to 67 meV per atom above the hull. Here such atoms have moments and lie near enough to bond, so those moments, the structure and any gap may be false, and the crystal may seem more stable than it is."]}, "run_times": {"this_property": ["r²SCAN+U relaxation in a fixed cell, 5 runs (18 atoms, 192 k-points, spin-polarised): from 23 s (1 step) to 74 s (7 steps) on 16 vCPUs (AMD EPYC), summing to 4.1 min.", "r²SCAN+U single point with band energies, 3 runs (18 atoms, 192 k-points, bands at 41 k-points, spin-polarised): 19 to 30 s each on 16 vCPUs (AMD EPYC), summing to 76 s.", "Together these used 85 vCPU-minutes."]}}